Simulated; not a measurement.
{"formula": "IrZnB", "space_group": "P2_1/m", "property": "electric field gradients and quadrupole couplings", "method": {"name": "r²SCAN", "program": "dft", "known_error": "These runs use's own PAW data, which differ from the ground state's."}, "notes": ["The gradients are for atoms at rest. Vzz is the tensor's principal value of largest size. A coupling is the size of eQVzz/h, for the isotope's tabulated quadrupole moment Q (Stone, IAEA, INDC(NDS)-0833, 2021).", "Spin–orbit coupling is left out, which can move the gradients at and beside Ir. In our tests it moved some heavy elements' by next to nothing, and Bi's in Bi₂Se₃ by over half."], "caution": "Some of these results are doubtful; see the notes after them.", "structure": {"cell": {"a": 4.204, "b": 2.899, "c": 5.922, "beta": 99.33}, "sites": [["Ir", "2e", 0.1779, 0.25, 0.1708], ["Zn", "2e", 0.7392, 0.25, 0.4445], ["B", "2e", 0.6452, 0.25, 0.0483]], "relaxed_in": "r²SCAN", "starting_structure": "a calculated one from the Alexandria database"}, "values": {"sites": {"Ir": {"Vzz_1e21_V_per_m2": -22.9, "asymmetry": 0.79, "Vzz_axis": "towards a neighbouring B", "isotope": "191Ir", "quadrupole_coupling_size_MHz": 452, "highest_NQR_line_MHz": 249}, "Zn": {"Vzz_1e21_V_per_m2": 7.94, "asymmetry": 0.6, "isotope": "67Zn", "quadrupole_coupling_size_MHz": 23.4, "highest_NQR_line_MHz": 6.62}, "B": {"Vzz_1e21_V_per_m2": -0.85, "asymmetry": 0.0, "isotope": "11B", "quadrupole_coupling_size_MHz": 0.838, "highest_NQR_line_MHz": 0.419}}}, "ground_state": {"method": "r²SCAN", "program": "dft", "energy_above_hull_meV_per_atom": 33, "magnetic_order": "none"}, "notes_on_the_results": {"notes": ["By Löwdin's projections in the DFT code, Ir's d orbitals hold 8.00 electrons, and dxy + dx²−y² − (dxz + dyz)/2 − dz² is +0.09, with z along the axis of Vzz. These counts move charge from anions to cations, so they compare only between sites with like neighbours, and to about 0.03 electron. A positive imbalance makes Vzz more positive, but uneven p orbitals, which aren't counted, often outweigh it.", "The gradient at Ir is less sure than the known error says.", "At Zn and B, a coarser mesh of k-points may change the gradient by up to a quarter, or by 0.04 × 10²¹ V/m² where it is small."]}, "run_times": {"this_property": ["r²SCAN single point with electric field gradients (6 atoms, 5,610 k-points): 2.6 min on 4 vCPUs (Intel Xeon).", "r²SCAN single point with electric field gradients on a coarser k-mesh as a check (6 atoms, 2,560 k-points): 35 s on 4 vCPUs (Intel Xeon).", "r²SCAN single point (6 atoms, 1,260 k-points): 28 s on 4 vCPUs (AMD EPYC).", "Together these used 15 vCPU-minutes."]}}